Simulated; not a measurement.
{"material": "amorphous Pb₃₆Zr₃₄Al₃₀ oxide", "family": "optical oxide films and glasses", "design": {"base": "Zr", "second": "Al", "second_percent": 30, "third": "Pb", "third_percent": 36, "fourth": null, "fourth_percent": 0}, "nominal_atomic_percent": {"Al": 12.05, "O": 59.84, "Pb": 14.46, "Zr": 13.65}, "method": "One cell of this glass, which learned potentials quenched from the melt and DFT then relaxed. One cell's values scatter about the glass's. Springs kept the hot anions from pairing. So fast a quench leaves more disorder than a real glass has, and the composition may really crystallise or unmix. VASP then calculated the cells in r²SCAN+rVV10 at one k-point, without spin. A cell counts as relaxed if no force is over 0.15 eV/Å. A learned potential proposes how the ions follow a strain or a field, and directions in which it slides are pinned. That can leave one cell's modulus a fifth too high. The moduli are Voigt's averages, an upper bound. Neighbours are counted within 1.32 times the cation's usual distance to its three nearest anions, and their means are over the cations. The mean bond length averages each kind of bond's median. The formation energy is from the elements' crystals and molecules, whose runs had their own cutoff and k-meshes, with no correction. The electrons' responses are plain r²SCAN's. The spectrum is of independent electrons on a finer mesh, with the empty bands raised by HSE06's shift. Tauc's line is fitted where α is 30,000 to 200,000 per cm, and no gap is given where it ends well below the cells' lowest transitions. The index is at 633 nm, from ε∞ in a finite field, with that spectrum's dispersion.", "check_against_measurements": {"summary": "Against measurements on dense films and bulk glasses of oxides and oxynitrides, this method's mean error, and its root-mean-square error in a change, were: density 1% low and 5% (45 cases); Young's modulus 18% low and 21% (29 cases); index 1% high and 3% (34 cases); dielectric constant κ 3% low and 37% (76 cases); Tauc gap 13% low and 23% (31 cases, and 1 with no value). Over amorphous materials of all sorts, they were 1% high and 2% for 50 bond lengths, and 1% high and 13% for 53 coordination numbers. No formation energy or thermal conductivity was compared.", "properties": {"density": {"bar": "met", "least_change_taken_as_resolved": "12%"}, "Young's modulus": {"bar": "missed, with an error in a change of 21% (23% among films), against a bar of 11% and 64% for predicting no change", "least_change_taken_as_resolved": "26%"}, "refractive index": {"bar": "missed, with an error in a change of 4.1% among films, against a bar of 3.5% and 19% for predicting no change", "least_change_taken_as_resolved": "7%"}, "dielectric constant κ": {"bar": "missed, with an error in a change of 37% (45% among films), against a bar of 15% and 90% for predicting no change", "least_change_taken_as_resolved": "57%"}, "Tauc gap": {"bar": "missed, with an error in a change of 23%, against a bar of 9% and 39% for predicting no change", "least_change_taken_as_resolved": "26%"}, "mean bond length": {"bar": "missed, with an error in a change of 2.7% among films, against a bar of 2% and 22% for predicting no change", "least_change_taken_as_resolved": "4%"}, "mean coordination number": {"bar": "missed, with an error in a change of 13% (15% among films), against a bar of 10% and 69% for predicting no change", "least_change_taken_as_resolved": "17%"}}}, "known_limit": "In the comparison with measurements, five of nine films with much La or Zr had a calculated κ of 1.6 to 1.8 times the measured one, though two of LaLuO₃ had a third too little. So a rise in κ that comes from adding either may not be real.", "atoms_in_the_cell": {"Al": 12, "O": 58, "Pb": 14, "Zr": 13}, "density_g_per_cm3": 6.232, "youngs_modulus_gpa": 83.121, "mean_coordination": 5.103, "mean_bond_length_angstrom": 2.145, "formation_energy_ev_per_atom": -2.81, "bulk_modulus_gpa": 67.742, "shear_modulus_gpa": 32.081, "failures": [], "structure_from_the_learned_potential": {"cubic_cell_side_angstrom": 11.277, "positions_angstrom": {"Al": [[10.598, 1.9, 2.952], [5.424, 2.082, 11.236], [2.732, 3.276, 7.535], [4.428, 6.711, 2.017], [5.664, 5.818, 4.753], [6.477, 5.327, 11.163], [7.451, 6.059, 2.753], [0.226, 4.863, 4.151], [10.763, 7.002, 5.613], [6.426, 0.298, 2.539], [1.141, 5.795, 8.023], [5.944, 2.141, 8.075]], "O": [[9.578, 0.711, 3.738], [7.623, 8.574, 10.924], [10.107, 6.854, 0.886], [10.495, 5.195, 5.564], [7.188, 3.275, 8.495], [5.543, 1.357, 9.608], [4.705, 11.126, 2.652], [5.387, 7.584, 8.723], [2.261, 10.277, 3.224], [5.749, 8.976, 4.787], [2.945, 2.309, 2.918], [4.187, 11.19, 5.513], [7.223, 6.676, 4.829], [1.56, 2.428, 6.571], [8.041, 7.7, 2.597], [3.354, 7.245, 3.482], [0.186, 4.992, 2.38], [0.524, 6.95, 4.178], [10.332, 0.872, 6.32], [10.047, 2.437, 8.482], [1.384, 3.692, 0.36], [8.798, 5.056, 3.38], [0.051, 1.124, 10.423], [7.513, 5.686, 9.774], [0.066, 9.154, 10.577], [2.798, 8.756, 5.501], [6.605, 1.171, 6.752], [9.519, 8.144, 5.29], [0.003, 4.456, 8.194], [6.559, 1.268, 1.06], [4.425, 6.31, 5.821], [2.217, 2.869, 9.198], [6.801, 1.276, 3.953], [11.21, 3.041, 4.176], [0.574, 0.904, 2.11], [8.531, 5.622, 7.283], [9.273, 10.938, 0.434], [10.653, 9.399, 2.039], [9.708, 2.739, 1.667], [2.137, 10.736, 0.319], [1.088, 10.434, 8.067], [5.251, 6.545, 0.309], [8.829, 2.98, 5.867], [1.296, 6.597, 9.587], [3.784, 1.607, 0.368], [5.552, 3.826, 11.09], [7.507, 10.138, 2.611], [7.976, 10.324, 5.653], [2.638, 5.062, 7.443], [9.918, 4.285, 10.615], [3.252, 5.389, 1.584], [4.653, 8.487, 1.903], [4.388, 2.725, 7.421], [6.336, 4.318, 5.362], [2.023, 4.836, 4.256], [7.668, 5.255, 1.169], [0.802, 7.021, 6.795], [5.674, 5.855, 2.992]], "Pb": [[10.911, 10.18, 4.161], [2.008, 8.932, 9.442], [3.186, 0.771, 9.676], [8.521, 1.658, 11.23], [10.273, 11.176, 8.391], [10.39, 7.18, 10.016], [4.838, 2.137, 4.936], [1.993, 11.019, 5.995], [5.086, 5.513, 7.852], [3.283, 4.859, 10.644], [7.542, 7.728, 8.649], [0.823, 7.495, 1.935], [5.715, 10.236, 6.768], [5.301, 8.754, 10.983]], "Zr": [[9.68, 4.781, 1.356], [2.518, 6.798, 5.256], [2.091, 3.973, 2.33], [8.306, 4.862, 5.415], [10.88, 2.806, 6.492], [0.103, 10.867, 0.53], [0.306, 3.073, 9.965], [8.766, 4.3, 8.761], [8.665, 9.111, 1.241], [8.247, 1.015, 5.353], [2.845, 0.525, 1.982], [3.979, 9.31, 3.738], [7.693, 8.707, 4.407]]}}, "structure_relaxed_by_dft": {"cubic_cell_side_angstrom": 11.246, "positions_angstrom": {"Al": [[10.56, 1.902, 2.928], [5.424, 2.074, 11.207], [2.722, 3.275, 7.493], [4.41, 6.685, 2.027], [5.635, 5.79, 4.742], [6.464, 5.32, 11.133], [7.426, 6.031, 2.772], [0.208, 4.89, 4.124], [10.72, 6.996, 5.624], [6.431, 0.28, 2.529], [1.123, 5.766, 8.003], [5.931, 2.139, 8.057]], "O": [[9.547, 0.717, 3.722], [7.584, 8.539, 10.896], [10.035, 6.889, 0.88], [10.471, 5.182, 5.562], [7.163, 3.286, 8.459], [5.55, 1.339, 9.584], [4.705, 11.086, 2.642], [5.386, 7.576, 8.664], [2.243, 10.225, 3.185], [5.723, 8.913, 4.812], [2.958, 2.294, 2.936], [4.186, 11.131, 5.453], [7.202, 6.636, 4.786], [1.571, 2.416, 6.515], [8.001, 7.665, 2.591], [3.336, 7.218, 3.486], [0.183, 5.014, 2.352], [0.506, 6.924, 4.181], [10.309, 0.875, 6.293], [10.018, 2.415, 8.462], [1.378, 3.658, 0.375], [8.798, 5.04, 3.376], [0.037, 1.119, 10.402], [7.501, 5.688, 9.746], [0.077, 9.115, 10.549], [2.774, 8.73, 5.503], [6.584, 1.18, 6.729], [9.479, 8.132, 5.271], [11.223, 4.43, 8.143], [6.554, 1.245, 1.049], [4.418, 6.291, 5.826], [2.191, 2.874, 9.151], [6.792, 1.286, 3.926], [11.167, 3.058, 4.142], [0.583, 0.917, 2.108], [8.503, 5.646, 7.259], [9.251, 10.877, 0.425], [10.646, 9.373, 2.041], [9.685, 2.74, 1.633], [2.142, 10.701, 0.292], [1.085, 10.424, 8.064], [5.216, 6.521, 0.302], [8.805, 2.978, 5.873], [1.299, 6.509, 9.596], [3.775, 1.619, 0.363], [5.555, 3.814, 11.053], [7.509, 10.093, 2.62], [7.929, 10.301, 5.662], [2.605, 5.053, 7.376], [9.904, 4.311, 10.571], [3.221, 5.382, 1.586], [4.67, 8.458, 1.926], [4.371, 2.714, 7.423], [6.317, 4.291, 5.348], [2.006, 4.831, 4.252], [7.641, 5.246, 1.178], [0.783, 7.02, 6.811], [5.648, 5.811, 2.982]], "Pb": [[10.898, 10.158, 4.165], [2.015, 8.918, 9.417], [3.186, 0.777, 9.627], [8.505, 1.623, 11.156], [10.22, 11.155, 8.377], [10.372, 7.15, 9.972], [4.822, 2.13, 4.904], [1.989, 11.011, 5.986], [5.106, 5.498, 7.856], [3.272, 4.86, 10.616], [7.549, 7.745, 8.608], [0.859, 7.48, 1.943], [5.685, 10.201, 6.783], [5.27, 8.746, 10.971]], "Zr": [[9.648, 4.782, 1.344], [2.506, 6.761, 5.274], [2.077, 3.949, 2.336], [8.286, 4.852, 5.403], [10.86, 2.814, 6.463], [0.109, 10.824, 0.544], [0.297, 3.058, 9.943], [8.751, 4.303, 8.729], [8.673, 9.024, 1.228], [8.218, 1.017, 5.345], [2.856, 0.525, 1.97], [3.963, 9.286, 3.75], [7.658, 8.694, 4.392]]}}, "run_times": ["melt and quench on the learned potential PET-MAD-S 1.6 (with VASP's single points, to correct its pressure), 6 runs (97 to 102 atoms): 3,457 to 6,679 s each on 4 vCPUs (AMD EPYC, Intel Xeon).", "r²SCAN+rVV10 relaxation in VASP, 6 runs (97 to 102 atoms): 372 to 1,242 s each on 16 vCPUs (AMD EPYC, Intel Xeon).", "r²SCAN response to a field in VASP, 4 runs (97 to 102 atoms): 1,659 to 2,988 s each on 16 vCPUs (AMD EPYC, Intel Xeon).", "r²SCAN response to a field in VASP (again, by damped steps, as the Born charges had missed their sum rule), 4 runs (97 to 102 atoms): 2,510 to 5,938 s each on 16 vCPUs (AMD EPYC).", "r²SCAN+rVV10 force constants in VASP, 4 runs (97 to 102 atoms): 618 to 967 s each on 16 vCPUs (AMD EPYC, Intel Xeon).", "r²SCAN+rVV10 elastic constants in VASP, 6 runs (97 to 102 atoms): 798 to 1,396 s each on 16 vCPUs (AMD EPYC, Intel Xeon).", "HSE06 levels in VASP, 4 runs (97 to 102 atoms): 264 to 365 s each on 16 vCPUs (AMD EPYC, Intel Xeon).", "r²SCAN optical spectrum in VASP, 4 runs (97 to 102 atoms): 676 to 948 s each on 16 vCPUs (AMD EPYC, Intel Xeon)."]}